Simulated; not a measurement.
{"formula": "Sn8Sb4Te3", "space_group": "C2/m", "property": "Mössbauer parameters", "of": {"nucleus": "121Sb"}, "method": {"name": "r²SCAN+rVV10", "program": "dft", "known_error": "In our tests its isomer shifts missed 16 measured ones by 0.5 mm/s on average, and its quadrupole couplings missed 83 measured ones of various elements, three of them Sb's, by 10% in the median."}, "notes": ["The parameters are for atoms at rest. Velocities are for the γ ray of 37.13 keV. The coupling is eQVzz, for the ground level's tabulated quadrupole moment Q of −543 mb (Stone, IAEA, INDC(NDS)-0833, 2021). A site's number counts its element's sites in the structure's order.", "The isomer shift is against InSb, from the density at the nucleus by a straight line that is fitted to the measured shifts of 16 sites. In our tests that line put InSb itself at +0.47 mm/s, and not at zero. How well it ranks similar crystals hasn't been tested.", "Spin–orbit coupling is left out, which can move the gradients at and beside Sn, Sb and Te. In our tests it moved some heavy elements' by next to nothing, and Bi's in Bi₂Se₃ by over half."], "caution": "Some of these results are doubtful; see the notes after them.", "values": {"sites": {"Sb1": {"isomer_shift_mm_per_s": -0.8, "quadrupole_coupling_mm_per_s": null}, "Sb2": {"isomer_shift_mm_per_s": -0.22, "quadrupole_coupling_mm_per_s": 0.7, "Vzz_1e21_V_per_m2": -1.6, "asymmetry": 0.76, "Vzz_axis": "at 29° to its shortest bond (to Sn)"}, "Sb3": {"isomer_shift_mm_per_s": -1.4, "quadrupole_coupling_mm_per_s": -2.69, "Vzz_1e21_V_per_m2": 6.14, "asymmetry": 0.74, "Vzz_axis": "at 30° to its shortest bond (to Sn)"}}, "mean_isomer_shift_mm_per_s": -0.96}, "structure": {"cell": {"a": 12.321, "b": 12.291, "c": 8.714, "beta": 134.58}, "sites": [["Sn", "4g", 0, 0.2454, 0], ["Sn", "4h", 0, 0.2494, 0.5], ["Sn", "4i", 0.2449, 0, 0.4924], ["Sn", "4i", 0.2519, 0, 0.0115], ["Sb", "2a", 0, 0, 0], ["Sb", "2d", 0, 0.5, 0.5], ["Sb", "4e", 0.25, 0.25, 0], ["Te", "2b", 0, 0.5, 0], ["Te", "4f", 0.25, 0.25, 0.5]], "relaxed_in": "r²SCAN+rVV10", "starting_structure": "a calculated one from the Alexandria database"}, "ground_state": {"method": "r²SCAN+rVV10", "program": "dft", "energy_above_hull_meV_per_atom": 95, "magnetic_order": "none"}, "notes_on_the_results": {"notes": ["At Sb1 the quadrupole coupling comes out as 2.27 mm/s in size. That isn't given as a value, since a coarser mesh of k-points changes it by 0.72 mm/s.", "At Sb2, a coarser mesh of k-points changes the quadrupole coupling by 0.08 mm/s.", "At Sb3, a coarser mesh of k-points changes the quadrupole coupling by 0.44 mm/s.", "By Löwdin's projections, Sb2's valence shell holds 1.62 s and 3.43 p electrons, of which the p orbital along the axis of Vzz holds 1.15 electrons, and the two across it 1.14 each on average; Sb3's valence shell holds 1.67 s and 3.35 p electrons, of which the p orbital along the axis of Vzz holds 1.09 electrons, and the two across it 1.13 each on average. These counts move charge from anions to cations, so they compare only between sites with like neighbours, and to about 0.03 electron. In our tests an imbalance of under 0.2 electron followed the gradient poorly. In a few test crystals an s electron was worth about −19 mm/s of shift, and a p electron +1."]}, "run_times": {"this_property": ["r²SCAN+rVV10 single point with electric field gradients, 2 runs (15 atoms): 34 s (192 k-points) and 70 s (432 k-points) on 16 vCPUs (Intel Xeon).", "r²SCAN+rVV10 single point (15 atoms, 192 k-points): 39 s on 16 vCPUs (Intel Xeon).", "Together these used 38 vCPU-minutes."]}}